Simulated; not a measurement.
{"formula": "SnGeS3", "space_group": "P2_1/c", "property": "relaxed structure and ground state", "method": {"name": "SCAN", "program": "VASP 6.6.1", "in_general": "The crystal is relaxed with density functional theory in VASP, a plane-wave PAW code, using SCAN, a meta-GGA functional, with spin. DFT starts from a learned potential's guess (PET-MAD or PET-OMat) where that lies near the starting structure, and from the starting structure too where the guess goes far. A few collinear magnetic orders are tried wherever a moment survives, and the relaxation keeps the starting symmetry unless such an order lowers it. All this is at 0 K, for perfectly ordered crystals, without zero-point energy, spin–orbit coupling, a Hubbard U or long-range dispersion forces. VASP gives the energies, forces and stresses, and our own optimiser moves the atoms and the cell, with the stress corrected for the finite cutoff."}, "structure": {"cell": {"a": 7.431, "b": 10.696, "c": 6.845, "beta": 106.29}, "sites": [["Sn", "4e", 0.1321, 0.0611, 0.2839], ["Ge", "4e", 0.3082, 0.7194, 0.4886], ["S", "4e", 0.0523, 0.6661, 0.9037], ["S", "4e", 0.2161, 0.5227, 0.4276], ["S", "4e", 0.4955, 0.2294, 0.6951]], "relaxed_in": "SCAN", "starting_structure": "a measured one from the Crystallography Open Database", "before_relaxation": {"space_group": "P2_1/c", "cell": {"a": 7.27, "b": 10.197, "c": 6.846, "beta": 105.34}, "sites": [["Sn", "4e", 0.1247, 0.0815, 0.2738], ["Ge", "4e", 0.3189, 0.7084, 0.4967], ["S", "4e", 0.0519, 0.6783, 0.9191], ["S", "4e", 0.2241, 0.5054, 0.4132], ["S", "4e", 0.4874, 0.2158, 0.6856]]}}, "values": {"volume_Å3_per_atom": 26.11, "density_g_per_cm3": 3.66, "formation_energy_eV_per_atom": -0.425, "band_gap_eV": 1.85, "least_direct_gap_eV": 1.9, "magnetic_order": "none"}, "measured": ["Measured at an unlisted temperature: a = 7.270 Å, b = 10.197 Å, c = 6.846 Å and β = 105.34° (Sejkora et al., European Journal of Mineralogy, 2001; COD 9005509). The relaxed volume is 6.7% larger. In the measured cell, the relaxed fractional coordinates put every atom within 0.23 Å of its measured place."], "notes_on_the_results": {"notes": ["Relaxed SnGeS₃: space group P2_1/c, 20 atoms in the primitive cell, 26.11 Å³ per atom, 3.66 g/cm³", "Neighbours: Sn has 5 S at 2.62 to 3.32 Å [2 more S at 3.69 to 3.77 Å]. Ge has 4 S at 2.20 to 2.25 Å [GeS₄ tetrahedron, angles 100 to 121°]. S1 has 1 Ge at 2.20 Å and 3 Sn (1 at 2.68, 1 at 3.06 and 1 at 3.32 Å). S2 has 1 Ge at 2.22 Å and 2 Sn at 2.62 and 2.83 Å. S3 has 2 Ge at 2.24 and 2.25 Å (102° apart). The shortest Ge–Ge distance is 3.48 Å and Sn–Ge 3.69 Å.", "The strongest bonds, judged by their lengths, form layers, and the shortest contact between those is Sn–S at 3.69 Å.", "DFT ends in this structure both from the starting structure and from a learned potential's guess.", "Formation energy: −0.425 eV per atom, from grey Sn (space group Fd-3m), Ge (space group Fd-3m) and orthorhombic S₈ (space group Fddd).", "Magnetism: no moments survive from a start with parallel spins.", "Band gap (SCAN): 1.85 eV, indirect, from the zone-boundary point k = (0.5, 0, 0) to a point near k = (0.2, 0, −0.13). The least direct gap is 1.90 eV, at the zone-boundary point k = (0.5, 0, 0). Here k is in the reciprocal axes of the conventional cell."]}, "run_times": {"this_calculation": ["VASP, SCAN single point, 2 runs (20 atoms, 12 k-points, spin-polarised, light settings): 6.7 to 8.2 min each on 16 vCPUs (AMD EPYC).", "The learned potential PET-OMat, finite-difference Hessian to precondition DFT's relaxation, 3 runs (20 atoms): 11 s each on 4 vCPUs (AMD EPYC), summing to 33 s.", "VASP, SCAN relaxation, 3 runs (20 atoms): from 27 min (8 k-points, 8 steps) to 37 min (12 k-points, 6 steps) on 16 vCPUs (AMD EPYC), summing to 92 min.", "VASP, SCAN single point with band energies (20 atoms, 20 k-points, bands at 98 k-points): 39 min on 16 vCPUs (AMD EPYC).", "Together these used 39 vCPU-hours."]}}